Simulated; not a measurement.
{"formula": "Co4Si", "space_group": "I4/m", "property": "surface energy and work function", "of": {"face": "(1 0 1)", "terminations": ["Co, with Co at 0.62 Å, Co at 1.22 Å and Si at 1.81 Å beneath it as cut", "Co, with Si at 0.59 Å beneath it as cut"]}, "method": {"name": "r²SCAN on a slab", "program": "dft", "known_error": "In our r²SCAN tests on four faces of Fe and Ni, work functions were 0.25 to 1.0 eV too low, and Fe's mean surface energy matched measurement; other magnets' are untested."}, "notes": ["The slab was started in the crystal's magnetic order, and no other was tried at the face.", "The surface stress is rough: in our test on one face of a metal, it went from 0.8 to 1.9 N/m with the mesh and the thickness.", "The moments are sizes, for each element's outermost atoms, however deep those lie. Each is within a sphere whose radius is about 0.4 of its atom's shortest bond, so a change in that bond at the face changes the value by that alone.", "The cut breaks 44.4 Co–Co (2.48 to 2.49 Å) and 27.8 Co–Si (2.43 to 2.51 Å) bonds per nm², for the two new faces together.", "The slab's two sides differ, so its energy and stress are their means, and any pair of numbers is in the order of the terminations.", "The slab is bare and stoichiometric. A learned potential (PET-OMat) chose its cut and starting positions, from which r²SCAN relaxed it, with its middle held. A reconstruction may have been missed, and no other thickness was tried.", "The remaining notes are on the crystal's structure and ground state.", "r²SCAN puts the magnetic metals Cr, Fe and Co too low in energy beside many of their compounds, so one that has been made can seem unstable, most of all where that element is among its competing phases.", "r²SCAN can give a metal moments that are too large, or that the real one lacks, and can choose the wrong order."], "caution": "The crystal's structure or ground state is in some doubt; see the notes after the results.", "structure": {"cell": {"a": 5.488, "c": 3.594}, "sites": [["Co", "8h", 0.1972, 0.3969, 0], ["Si", "2a", 0, 0, 0]], "relaxed_in": "r²SCAN", "starting_structure": "a calculated one from the Alexandria database", "slab": {"atoms": 20, "thickness_A": 12.0, "surface_cell": {"a": 4.28, "b": 4.28, "gamma": 79.8}}}, "values": {"mean_surface_energy_J_per_m2": 2.42, "work_function_eV": [4.38, 4.16], "mean_tensile_surface_stress_averaged_over_directions_N_per_m": 1.8, "outer_atoms_move_out_from_slab_middle_A": [{"Co": -0.21}, {"Co": -0.19}], "moment_within_spheres_of_topmost_atoms_μB": [{"Co": 2.01}, {"Co": 1.92}], "their_moment_within_spheres_in_the_crystal_μB": [{"Co": 1.68}, {"Co": 1.68}]}, "ground_state": {"method": "r²SCAN", "program": "dft", "energy_above_hull_meV_per_atom": 84, "magnetic_order": "ferromagnetic"}, "notes_on_the_results": {"notes": ["Another cut of this face gives 2.37 J/m², as the mean of its two sides.", "Another cut of this face gives 2.37 J/m².", "The remaining notes are on the crystal's structure and ground state.", "Another structure of this formula, one from Alexandria in space group P-1, lies 11 meV per atom below the crystal."]}, "run_times": {"this_property": ["The learned potential PET-OMat, first guess at the structure, which DFT may not use (5 atoms): 12 s on 4 vCPUs (AMD EPYC).", "The learned potential PET-OMat, screening and relaxations of candidate slabs, 3 runs (at most 96 atoms): from 38 s (1 face) to 1.7 min (15 faces) on 16 vCPUs (AMD EPYC), summing to 3.0 min.", "r²SCAN relaxation in a fixed cell, 6 runs (spin-polarised, cell with vacuum): from 98 s (15 atoms, 121 k-points, 6 steps) to 7.6 min (40 atoms, 45 k-points, 8 steps) on 16 vCPUs, summing to 21 min.", "r²SCAN single point, 11 runs (spin-polarised): from 53 s (5 atoms, 3,718 k-points) to 7.6 min (40 atoms, 91 k-points, cell with vacuum) on 16 vCPUs (Intel Xeon), summing to 34 min.", "Together these used 16 vCPU-hours.", "These runs were for 6 cuts of its faces together."]}}